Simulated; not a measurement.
{"material": "amorphous SiO₂/largely crystalline HfO₂ with an oxide layer of 50% C and 50% Dy", "family": "dipole layers between amorphous silica and largely crystalline hafnia", "design": {"dopant": "Dy", "codopant": "C", "share": 50}, "added_cations_1e14_per_cm2": {"C": 3.63, "Dy": 3.63}, "method": "Learned potentials made this structure. NEP89 quenched the two films, and PET-MAD relaxed them, and then, with every mass set to 25 u, melted the middle of the stack at 5000 K, held it at 3200 K for 4.5 ps, cooled it to 1400 K in 9 ps and then to 100 K, and relaxed it. r²SCAN in our DFT code at 500 eV (PAW, Γ point, dipole correction) then relaxed it for up to 12 steps, towards 0.12 eV/Å. Atoms tagged 0 stayed where the potentials put them, and those tagged 2 moved as one body. The undoped stacks' and crystalline oxides' values were calculated beforehand in our DFT code, with the same PAW files. A threshold shift is the vacuum step of a blank, which is the same stack with a layer of HfO₂, less this stack's. The learned potential is poor for open 4f shells, so it melted Y in place of Dy, and only the DFT relaxation tells the two apart. There Dy is trivalent, with its 4f electrons held in the core, so their levels are left out of the gap. In trials with C alone, no chain of bonds joined the silica to the hafnia in 12 of 16 cells. The shift of such a cell is that of two separate faces with the oxide between them, and not of a bonded gate stack. About half of the carbon was free CO₂.", "check_against_measurements": "This method missed its check: for six elements, differences between mean shifts were 0.32 V off, where 0.25 was allowed and predicting no change gives 0.44. That supports a large change's direction, and not its size. The other quantities are unchecked. No measured shift was compared for C. Measured with Dy alone, in other stacks: about −0.25 V from a 1 nm cap, of which an unknown share reached the interface (Van Elshocht et al., Journal of Vacuum Science and Technology B 27, 209, 2009).", "limits": "There is no silicon channel, gate metal or fixed charge, and the layer was put at the interface by hand. The potentials have no explicit long-range electrostatics. PET-MAD's energies favour large dipoles more than r²SCAN's do, so it probably exaggerates differences between layers. The slab's free faces can set its gap. The melt's height is fixed by an assumed volume for each oxide, which the added thickness mostly repeats.", "note": "This is one small glass. Its step scatters from glass to glass by 0.6 to 1.2 V, depending on the layer, so only the mean of many is a prediction. A state's shares are as our DFT code divides it among the atoms, and another division would give other shares.", "caution": "Some of these results are doubtful; see the notes after them.", "zero_of_the_shifts": "The blank only adds HfO₂ to HfO₂, which should shift nothing, yet its vacuum step lies 0.26 ± 0.05 V from that of the stack with no layer, for an unknown cause. So the zero of these shifts is unsure by about that much, and those from the blank were mostly more negative than the measured ones.", "threshold_shift_of_all_cells_V": {"mean": -0.302, "standard_error": 0.087, "cells": 124, "mean_from_the_stack_with_no_layer": -0.033}, "r2SCAN": {"vacuum_step_hafnia_less_silica_eV": -0.781, "slab_gap_eV": 4.228, "highest_filled_state_shares": {"Si": 0.0, "O": 0.96, "Hf": 0.01, "C": 0.02, "Dy": 0.02}, "lowest_empty_state_shares": {"Si": 0.02, "O": 0.45, "Hf": 0.46, "C": 0.05, "Dy": 0.02}, "threshold_shift_V": -0.747, "largest_force_left_eV_per_angstrom": 0.665, "dopants": {"C": {"effective_coordination_number": 2.48, "oxygen_bond_angstrom": 1.223, "share_of_its_oxygens_on_Si": 0.1, "share_of_its_oxygens_on_Hf": 0.2}, "Dy": {"effective_coordination_number": 5.29, "oxygen_bond_angstrom": 2.28, "share_of_its_oxygens_on_Si": 0.26, "share_of_its_oxygens_on_Hf": 0.68}}, "Si_O_Si_bridges": 45, "oxygens_on_one_Si": 6, "O_O_bonds": 0}, "structure_from_the_learned_potentials": {"cell_angstrom": [10.5, 10.5, 30.0], "elements": "Si O O O O O O O O O Si O Si O O Si Si Si O O O O Si O O O O O Si O O Si O O O Si Si O O O O O O O O Si O Si O O Si Si Si O Si Si Si Si O O Si O O Si O O O Si O O Si O O O Hf Hf Hf O O Hf Hf O O O O Hf O O O Hf O O Hf O O O Hf O O Hf Hf Hf O Hf O O O O Hf O Hf O O O Hf Hf O O O O Hf O Hf O Hf O O O O Hf O O O O O O O Hf O O O O Hf Hf O O C O O C O C O Dy O O C Dy O O O O Dy Dy O O", "tags": "1011111110001011000010010010010011111100010010001011111110001100110001112112111111112222111212121212212112212222211121222121221212221121112112221111111111111111111111", "positions_angstrom": [[6.748, 4.399, 11.922], [1.604, 3.578, 8.761], [8.979, 1.738, 9.556], [2.345, 2.827, 11.063], [7.487, 5.83, 12.25], [8.362, 9.65, 9.87], [8.218, 0.783, 11.836], [5.773, 4.677, 10.623], [5.969, 9.815, 10.812], [5.848, 6.997, 9.124], [1.526, 3.075, 7.228], [8.261, 9.441, 5.497], [8.886, 2.188, 11.082], [1.726, 1.472, 7.163], [9.969, 6.844, 11.968], [0.942, 6.754, 11.278], [8.939, 3.014, 6.143], [4.393, 4.19, 7.17], [9.164, 0.213, 7.62], [5.529, 4.785, 6.112], [4.062, 1.008, 10.497], [5.599, 0.946, 6.326], [9.341, 0.075, 6.003], [6.082, 7.876, 19.015], [7.541, 5.536, 7.682], [2.897, 3.779, 6.565], [8.976, 6.15, 17.326], [0.413, 10.182, 5.741], [8.28, 0.438, 8.941], [5.712, 8.798, 14.527], [4.138, 5.215, 8.403], [7.196, 8.347, 6.129], [1.129, 5.256, 10.674], [7.886, 8.469, 12.068], [1.529, 0.255, 10.342], [2.606, 1.224, 11.2], [1.83, 9.298, 9.616], [6.122, 3.729, 13.276], [1.435, 9.415, 7.981], [3.192, 10.084, 6.092], [8.231, 4.339, 5.44], [10.338, 2.97, 11.133], [5.116, 2.912, 7.866], [6.744, 0.899, 8.656], [8.327, 6.791, 9.936], [7.1, 5.345, 6.122], [7.702, 2.66, 7.167], [7.386, 6.855, 8.625], [3.375, 8.998, 10.138], [7.171, 6.848, 5.442], [1.154, 3.652, 10.36], [4.928, 5.782, 9.745], [5.056, 5.834, 15.085], [7.827, 3.329, 11.414], [4.597, 10.091, 9.944], [8.404, 6.987, 11.556], [7.553, 9.846, 11.264], [1.708, 10.411, 6.724], [7.702, 8.119, 7.659], [9.097, 1.572, 5.352], [5.696, 3.112, 14.762], [4.453, 6.087, 13.564], [4.488, 10.1, 8.322], [6.295, 1.896, 7.464], [1.042, 7.977, 10.195], [2.633, 0.864, 12.746], [5.653, 8.899, 6.147], [4.717, 10.113, 6.712], [10.487, 3.394, 6.654], [2.074, 6.961, 12.472], [3.703, 6.954, 12.41], [4.016, 6.46, 10.911], [4.603, 6.02, 24.648], [8.606, 6.14, 20.28], [4.959, 10.02, 19.325], [6.042, 9.523, 23.122], [10.098, 6.025, 19.003], [4.646, 9.434, 17.373], [3.208, 7.304, 18.666], [10.285, 2.526, 19.231], [7.444, 7.858, 20.523], [8.399, 3.793, 18.649], [4.891, 1.736, 14.807], [6.256, 9.652, 20.998], [2.161, 6.022, 24.597], [0.791, 2.522, 23.116], [9.854, 9.522, 24.648], [4.927, 0.773, 22.83], [9.893, 0.783, 16.166], [7.584, 4.764, 17.0], [6.203, 5.238, 18.214], [10.176, 7.772, 22.834], [2.212, 0.608, 20.502], [4.928, 7.771, 22.835], [0.755, 4.37, 19.021], [10.177, 4.273, 22.832], [3.083, 8.272, 16.912], [2.161, 2.522, 24.59], [3.741, 4.322, 19.292], [8.707, 4.27, 24.225], [6.044, 2.522, 23.126], [7.497, 4.117, 20.507], [9.854, 6.021, 24.648], [2.078, 7.777, 20.472], [0.604, 9.874, 13.876], [4.927, 4.27, 22.834], [2.203, 0.769, 22.634], [4.356, 6.866, 16.104], [0.792, 6.022, 23.122], [2.161, 9.525, 24.595], [3.455, 4.269, 24.222], [7.412, 2.524, 24.604], [7.455, 4.267, 22.641], [6.499, 0.755, 18.847], [2.237, 4.467, 20.521], [4.715, 6.03, 19.423], [7.455, 0.777, 22.641], [6.394, 2.543, 20.957], [7.454, 7.771, 22.64], [4.602, 9.521, 24.646], [3.455, 0.77, 24.22], [3.841, 1.107, 19.558], [6.041, 6.02, 23.124], [8.654, 9.329, 20.082], [3.456, 7.77, 24.224], [7.412, 9.525, 24.595], [6.65, 6.057, 15.486], [2.205, 4.273, 22.636], [0.993, 9.487, 21.035], [8.706, 7.771, 24.224], [9.855, 2.52, 24.645], [10.176, 0.771, 22.83], [1.557, 9.418, 16.805], [0.873, 6.035, 20.949], [4.602, 2.519, 24.648], [6.17, 5.864, 20.947], [0.541, 7.743, 18.945], [7.738, 0.778, 20.445], [7.412, 6.023, 24.597], [8.97, 1.02, 18.765], [4.312, 8.469, 12.8], [2.204, 7.771, 22.64], [0.792, 9.522, 23.12], [8.708, 0.771, 24.225], [10.202, 2.789, 17.038], [8.031, 9.485, 16.954], [0.146, 1.831, 16.29], [1.267, 1.929, 15.711], [7.029, 3.056, 15.796], [0.933, 5.668, 15.589], [1.3, 2.558, 20.894], [0.002, 9.015, 14.37], [4.729, 4.283, 15.391], [2.897, 0.815, 14.762], [8.965, 2.574, 20.801], [0.352, 4.973, 14.881], [4.562, 8.792, 14.074], [6.497, 8.068, 16.734], [3.393, 6.199, 20.956], [1.519, 6.37, 16.312], [9.911, 8.142, 14.846], [3.434, 9.298, 20.464], [10.198, 9.676, 18.087], [7.71, 1.098, 17.017], [0.961, 0.867, 18.95], [3.515, 9.112, 14.777]]}, "structure_after_r2SCAN": {"cell_angstrom": [10.5, 10.5, 30.0], "elements": "Si O O O O O O O O O Si O Si O O Si Si Si O O O O Si O O O O O Si O O Si O O O Si Si O O O O O O O O Si O Si O O Si Si Si O Si Si Si Si O O Si O O Si O O O Si O O Si O O O Hf Hf Hf O O Hf Hf O O O O Hf O O O Hf O O Hf O O O Hf O O Hf Hf Hf O Hf O O O O Hf O Hf O O O Hf Hf O O O O Hf O Hf O Hf O O O O Hf O O O O O O O Hf O O O O Hf Hf O O C O O C O C O Dy O O C Dy O O O O Dy Dy O O", "tags": "1011111110001011000010010010010011111100010010001011111110001100110001112112111111112222111212121212212112212222211121222121221212221121112112221111111111111111111111", "positions_angstrom": [[6.694, 4.406, 11.812], [1.604, 3.578, 8.761], [8.933, 1.756, 9.57], [2.306, 2.765, 11.047], [7.396, 5.833, 12.216], [8.364, 9.652, 9.872], [8.142, 0.771, 11.829], [5.866, 4.652, 10.431], [5.943, 9.768, 10.746], [5.848, 6.997, 9.124], [1.526, 3.075, 7.228], [8.261, 9.441, 5.497], [8.858, 2.164, 11.11], [1.726, 1.472, 7.163], [9.883, 6.86, 11.93], [0.804, 6.742, 11.159], [8.939, 3.014, 6.143], [4.393, 4.19, 7.17], [9.164, 0.213, 7.62], [5.529, 4.785, 6.112], [4.006, 0.906, 10.578], [5.599, 0.946, 6.326], [9.341, 0.075, 6.003], [5.694, 8.274, 18.247], [7.541, 5.536, 7.682], [2.897, 3.779, 6.565], [8.36, 6.817, 16.747], [0.413, 10.182, 5.741], [8.28, 0.438, 8.941], [5.536, 9.121, 14.155], [4.138, 5.215, 8.403], [7.196, 8.347, 6.129], [1.014, 5.216, 10.648], [7.81, 8.462, 12.052], [1.5, 0.175, 10.424], [2.562, 1.167, 11.295], [1.775, 9.266, 9.602], [5.749, 3.809, 12.994], [1.435, 9.415, 7.981], [3.192, 10.084, 6.092], [8.231, 4.339, 5.44], [10.322, 2.916, 11.15], [5.116, 2.912, 7.866], [6.744, 0.899, 8.656], [8.319, 6.785, 9.926], [7.1, 5.345, 6.122], [7.702, 2.66, 7.167], [7.386, 6.855, 8.625], [3.323, 8.912, 10.055], [7.171, 6.848, 5.442], [1.122, 3.61, 10.359], [4.937, 5.767, 9.692], [4.688, 5.898, 14.979], [7.838, 3.321, 11.525], [4.54, 10.03, 9.94], [8.322, 6.987, 11.543], [7.501, 9.836, 11.236], [1.708, 10.411, 6.724], [7.702, 8.119, 7.659], [9.097, 1.572, 5.352], [5.518, 3.281, 14.528], [4.026, 6.132, 13.525], [4.488, 10.1, 8.322], [6.295, 1.896, 7.464], [0.927, 7.933, 10.054], [2.613, 0.899, 12.859], [5.653, 8.899, 6.147], [4.717, 10.113, 6.712], [10.487, 3.394, 6.654], [1.929, 7.055, 12.306], [3.533, 6.947, 12.227], [3.926, 6.3, 10.824], [4.089, 6.558, 23.888], [8.184, 6.742, 19.7], [4.44, 10.431, 18.537], [5.528, 10.061, 22.361], [9.646, 6.52, 18.392], [4.156, 9.893, 16.575], [2.858, 7.936, 18.105], [9.879, 3.063, 18.517], [7.001, 8.414, 19.804], [8.46, 4.624, 18.155], [5.02, 1.795, 14.832], [5.761, 10.146, 20.228], [1.647, 6.56, 23.836], [0.278, 3.06, 22.356], [9.34, 10.06, 23.887], [4.413, 1.311, 22.07], [9.51, 1.265, 15.501], [7.357, 5.114, 16.514], [6.014, 5.277, 17.919], [9.662, 8.31, 22.073], [1.756, 1.114, 19.744], [4.414, 8.309, 22.074], [0.447, 4.929, 18.264], [9.663, 4.811, 22.072], [2.692, 8.547, 16.265], [1.647, 3.06, 23.829], [3.317, 4.804, 18.514], [8.194, 4.808, 23.464], [5.531, 3.06, 22.366], [7.024, 4.691, 19.775], [9.34, 6.559, 23.887], [1.638, 8.318, 19.758], [0.105, 10.005, 13.118], [4.413, 4.808, 22.073], [1.689, 1.307, 21.874], [4.11, 6.898, 16.107], [0.279, 6.56, 22.361], [1.648, 10.063, 23.834], [2.941, 4.807, 23.462], [6.898, 3.062, 23.843], [6.941, 4.805, 21.88], [5.991, 1.149, 18.069], [1.833, 4.984, 19.759], [4.315, 6.482, 18.657], [6.941, 1.315, 21.88], [5.922, 3.075, 20.172], [6.94, 8.309, 21.88], [4.088, 10.059, 23.885], [2.941, 1.308, 23.459], [3.283, 1.504, 18.554], [5.528, 6.558, 22.363], [8.195, 9.887, 19.302], [2.942, 8.308, 23.463], [6.898, 10.063, 23.834], [6.293, 6.218, 15.093], [1.691, 4.811, 21.875], [0.5, 10.018, 20.24], [8.193, 8.309, 23.463], [9.342, 3.058, 23.884], [9.662, 1.309, 22.069], [1.394, 9.956, 16.068], [0.418, 6.573, 20.201], [4.089, 3.057, 23.888], [5.69, 6.426, 20.23], [0.171, 8.216, 18.14], [7.23, 1.343, 19.662], [6.898, 6.561, 23.836], [8.434, 1.651, 17.955], [4.375, 8.384, 12.41], [1.691, 8.309, 21.879], [0.278, 10.06, 22.36], [8.194, 1.309, 23.464], [9.959, 3.284, 16.333], [7.834, 9.799, 16.31], [-0.167, 2.253, 15.643], [0.997, 2.219, 15.135], [6.967, 3.452, 15.332], [0.631, 5.99, 14.848], [0.858, 3.075, 20.131], [-0.365, 9.233, 13.848], [4.473, 4.317, 15.249], [2.786, 0.92, 14.943], [8.487, 3.038, 20.054], [-0.054, 5.262, 14.278], [4.432, 8.872, 13.641], [6.427, 8.288, 16.14], [2.971, 6.681, 20.188], [1.312, 6.716, 15.46], [9.658, 8.433, 14.551], [2.985, 9.871, 19.863], [9.776, 10.175, 17.427], [7.14, 1.3, 16.212], [0.481, 1.368, 18.209], [3.284, 9.024, 14.213]]}, "notes_on_the_results": {"known_limit": "Where our DFT code holds a lanthanide's 4f shell in the core, it uses pslibrary's PAW files with an added f projector. That projector was set by agreement with VASP, so a repeat in VASP isn't wholly independent. "}, "run_times": ["melt and quench of 2 cells with the learned potential PET-MAD, 64 runs (166 atoms): 3,417 to 6,874 s each on 4 vCPUs (AMD EPYC, Intel Xeon).", "r²SCAN relaxation in our DFT code, 124 runs (166 atoms): 164 to 922 s each on 16 vCPUs (AMD EPYC, Intel Xeon).", "HSE06 single point in our DFT code, 4 runs (166 atoms): 474 to 797 s each on 16 vCPUs (AMD EPYC, Intel Xeon)."]}